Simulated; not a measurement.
{"material": "Pt₃Sn(111) on GeO₂(110) (rutile structure)", "family": "metal films on oxides and halides", "design": {"metal": "Pt3Sn(111)", "substrate": "r-GeO2(110)"}, "interface": "Pt₃Sn(111) on GeO₂(110) (rutile structure)", "metal_structure": "L1₂", "model": "A clean film on a clean face, at 0 K. It is strained to a common cell with at least six of its atoms to a layer, and never to a smaller one or a multiple of that, even where the two lattices match, so it usually meets the face at many different sites. The work of adhesion is the work to part them, or twice the metal's surface energy if that is less. The contact angle follows from it by the Young–Dupré equation.", "method": "r²SCAN+rVV10 with PAW at 450 eV, in the DFT code. The learned potential PET-MAD searched for the face's reconstruction and the film's placing, and DFT relaxed the lowest that it found, with the ceramic's lower half held and the film's outer layers rigid. There is no dipole correction. The ceramic's surface energy is the mean for slabs of six and of seven layers, which give 1.44 and 1.45 J/m², by r²SCAN+rVV10, with its own PAW datasets and a smooth cutoff centred on 540 eV. Those two had every atom free, 0.05 eV of smearing and a dipole correction. Each material's crystal, the ceramic's surface energy, the metal's and an insulator's band edges were calculated once beforehand, and aren't among this design's timed runs. The crystals and edges are from the DFT code, and a surface energy whose method isn't given above is from the DFT code.", "check_against_measurements": {"summary": "The work of adhesion was compared with published wetting, mostly read at second hand (Harding 1970, Ogino 1973, Li 1992, Gladkikh 2015, and others). Nearly all is of liquid drops, whose works were divided by 0.78, the median ratio of the liquids' measured tensions to the calculated surface energies. On 46 pairs, changes were 0.73 J/m² off, against 0.84 for predicting none, but changes of substrate alone were no better than predicting none, and Fe, Co and Ni on silica came out about 1 J/m² too low. So the least change is supported only for a change of metal. A single contact angle, fitted to all pairs, does better, at 0.60. Pairs that reacted in the laboratory were left out, though some are allowed here, such as Ti on MgO. The angle was not scored, and the height and the barrier are unchecked. Three pairs that were found later, on Y₂O₃ and BaTiO₃, were missed by 0.4 to 0.6 J/m², and leave those figures nearly as they are. Only 16 of the listed crystals were compared, so the rest are unchecked, as are films of Sb, Bi and compounds.", "properties": {"work of adhesion": {"bar": "missed, with an error in a change of 0.73 J/m² where at most 0.45 was allowed, and 73% of signs right where 80% were needed", "least_change_taken_as_resolved": "0.8 J/m²"}}, "failed": {"a work of adhesion's change between two substrates": "an error in a change of 0.68 J/m², against a bar of 0.45 and 0.60 for predicting no change"}}, "warnings": ["The film is perfectly ordered, and none of its elements is let gather at a face. Its contact angle is only formal."], "caution": "Some of these results are doubtful; see the notes after them.", "work_of_adhesion_J_per_m2": 1.03, "work_to_part_J_per_m2": 1.03, "work_to_part_before_sides_relax_J_per_m2": 2.67, "work_to_part_by_PET_MAD_J_per_m2": 0.24, "given_back_as_sides_relax_J_per_m2": {"film": 0.24, "ceramic": 1.4}, "contact_angle_degrees": 113, "metal_surface_energy_J_per_m2": 1.71, "ceramic_surface_energy_mean_of_both_faces_J_per_m2": 1.44, "first_layer_above_highest_ceramic_atom_angstrom": 2.02, "first_layer_to_nearest_ceramic_atom": {"Pt–O": {"least_angstrom": 2.13, "mean_angstrom": 2.77, "film_atoms": 12, "film_atoms_near_the_least": 4, "near_means_within_angstrom": 0.35}, "Pt–Ge": {"least_angstrom": 2.47, "mean_angstrom": 3.27, "film_atoms": 12, "film_atoms_near_the_least": 3, "near_means_within_angstrom": 0.35}, "Sn–O": {"least_angstrom": 2.13, "mean_angstrom": 2.7, "film_atoms": 4, "film_atoms_near_the_least": 2, "near_means_within_angstrom": 0.35}, "Sn–Ge": {"least_angstrom": 3.41, "mean_angstrom": 3.52, "film_atoms": 4, "film_atoms_near_the_least": 4, "near_means_within_angstrom": 0.35}}, "in_the_top_angstrom_of_a_cell_of_the_bare_face": "1 O", "area_angstrom2": 107.0, "film_principal_strains": [0.0118, -0.0502], "angle_as_laid_between_film_shortest_in_plane_bond_and_face_shortest_repeat_degrees": 0.0, "k_mesh": [5, 2, 1], "electron_barrier_with_HSE06_edges_eV": 1.38, "ceramic_HSE06_gap_on_its_mesh_eV": 3.82, "barrier_range_over_the_middle_atoms_eV": 2.49, "barrier_definition": "The bulk's HSE06 conduction edge, lined up on the electrostatic potential at the slab's middle atoms, less the slab's r²SCAN+rVV10 Fermi level. The range is the span of those atoms' line-ups. That span is between single sites of a thin, relaxed slab, and isn't the mean's error. In 173 test designs the innermost atoms alone moved the mean by at most about 0.25 eV.", "bulk_HSE06_and_r2SCAN_edges_seconds_on_16_CPUs": 10, "crystals": ["Pt₃Sn is indexed in Pm-3m, with a = 4.010 Å, as DFT relaxed it. It started from the Crystallography Open Database's entry 1523555, which PET-MAD relaxed first."], "structure_relaxed_by_PET_MAD": {"cell_angstrom": [[0.0, 5.737, 0.0], [-18.658, 0.0, 0.0], [0.0, 0.0, 29.551]], "elements": ["O", "O", "O", "O", "O", "O", "Ge", "Ge", "Ge", "Ge", "Ge", "Ge", "O", "O", "O", "O", "O", "O", "O", "O", "O", "O", "O", "O", "Ge", "Ge", "Ge", "Ge", "Ge", "Ge", "O", "O", "O", "O", "O", "O", "O", "O", "O", "O", "O", "O", "Ge", "Ge", "Ge", "Ge", "Ge", "Ge", "O", "O", "O", "O", "O", "O", "O", "O", "O", "O", "O", "O", "Ge", "Ge", "Ge", "Ge", "Ge", "Ge", "O", "O", "O", "O", "O", "O", "O", "O", "O", "O", "O", "O", "Ge", "Ge", "Ge", "Ge", "Ge", "Ge", "O", "O", "O", "O", "O", "O", "O", "O", "O", "O", "O", "O", "Ge", "Ge", "Ge", "Ge", "Ge", "Ge", "O", "O", "O", "O", "O", "O", "Pt", "Pt", "Pt", "Pt", "Pt", "Pt", "Pt", "Pt", "Pt", "Pt", "Pt", "Pt", "Sn", "Sn", "Sn", "Sn", "Pt", "Pt", "Pt", "Pt", "Pt", "Pt", "Pt", "Pt", "Pt", "Pt", "Pt", "Pt", "Sn", "Sn", "Sn", "Sn", "Pt", "Pt", "Pt", "Pt", "Pt", "Pt", "Pt", "Pt", "Pt", "Pt", "Pt", "Pt", "Sn", "Sn", "Sn", "Sn", "Pt", "Pt", "Pt", "Pt", "Pt", "Pt", "Pt", "Pt", "Pt", "Pt", "Pt", "Pt", "Sn", "Sn", "Sn", "Sn"], "positions_angstrom": [[-3.109, 5.736, 5.5], [-9.328, 5.736, 5.5], [-15.548, 5.736, 5.5], [-3.109, 2.868, 5.5], [-9.328, 2.868, 5.5], [-15.548, 2.868, 5.5], [-3.109, 1.434, 6.576], [-9.328, 1.434, 6.576], [-15.548, 1.434, 6.576], [-3.109, 4.302, 6.576], [-9.328, 4.302, 6.576], [-15.548, 4.302, 6.576], [-5.066, 1.434, 6.584], [-11.286, 1.434, 6.584], [-17.505, 1.434, 6.584], [-5.066, 4.302, 6.584], [-11.286, 4.302, 6.584], [-17.505, 4.302, 6.584], [-1.152, 1.434, 6.583], [-7.372, 1.434, 6.583], [-13.591, 1.434, 6.583], [-1.152, 4.302, 6.583], [-7.372, 4.302, 6.583], [-13.591, 4.302, 6.583], [-18.657, 5.737, 6.834], [-6.219, 5.737, 6.834], [-12.438, 5.737, 6.834], [-18.657, 2.868, 6.834], [-6.219, 2.868, 6.834], [-12.438, 2.868, 6.834], [-3.11, 5.737, 7.942], [-9.329, 5.737, 7.942], [-15.548, 5.737, 7.942], [-3.11, 2.868, 7.942], [-9.329, 2.868, 7.942], [-15.548, 2.868, 7.942], [0.0, 5.737, 8.642], [-6.219, 5.737, 8.642], [-12.438, 5.737, 8.642], [0.0, 2.868, 8.642], [-6.219, 2.868, 8.642], [-12.438, 2.868, 8.642], [0.0, 1.434, 9.844], [-6.219, 1.434, 9.844], [-12.438, 1.434, 9.844], [0.0, 4.303, 9.844], [-6.219, 4.303, 9.844], [-12.438, 4.303, 9.844], [-1.901, 1.434, 9.844], [-8.12, 1.434, 9.844], [-14.34, 1.434, 9.844], [-1.901, 4.303, 9.844], [-8.12, 4.303, 9.844], [-14.34, 4.303, 9.844], [-4.318, 1.434, 9.844], [-10.537, 1.434, 9.844], [-16.756, 1.434, 9.844], [-4.318, 4.303, 9.844], [-10.537, 4.303, 9.844], [-16.756, 4.303, 9.844], [-3.11, 0.0, 9.844], [-9.329, 0.0, 9.844], [-15.548, 0.0, 9.844], [-3.11, 2.869, 9.844], [-9.329, 2.869, 9.844], [-15.548, 2.869, 9.844], [-18.644, 5.737, 11.066], [-6.234, 5.737, 11.067], [-12.438, 5.737, 11.068], [-18.641, 2.869, 11.068], [-6.231, 2.869, 11.065], [-12.44, 2.869, 11.066], [-3.108, 5.738, 11.772], [-9.335, 5.738, 11.774], [-15.546, 5.738, 11.822], [-3.114, 2.869, 11.774], [-9.332, 2.869, 11.82], [-15.545, 2.869, 11.775], [-3.111, 1.432, 13.099], [-9.334, 1.415, 13.092], [-15.544, 1.453, 13.092], [-3.112, 4.301, 13.099], [-9.335, 4.321, 13.092], [-15.544, 4.284, 13.093], [-5.081, 1.435, 13.135], [-11.284, 1.437, 13.133], [-17.481, 1.427, 13.153], [-5.08, 4.302, 13.13], [-11.283, 4.3, 13.13], [-17.479, 4.311, 13.146], [-1.14, 1.433, 13.132], [-7.399, 1.441, 13.145], [-13.595, 1.432, 13.135], [-1.139, 4.302, 13.138], [-7.398, 4.295, 13.15], [-13.594, 4.305, 13.139], [-18.656, 5.736, 12.867], [-6.232, 5.736, 12.87], [-12.432, 5.736, 12.873], [-18.647, 2.867, 12.872], [-6.224, 2.868, 12.868], [-12.446, 2.867, 12.868], [-3.12, 5.735, 14.206], [-9.349, 5.737, 14.222], [-15.495, 5.737, 14.257], [-3.1, 2.866, 14.21], [-9.391, 2.868, 14.253], [-15.521, 2.868, 14.221], [-3.005, 4.349, 17.126], [-16.952, 1.467, 17.149], [-12.28, 4.265, 17.009], [-7.702, 1.498, 17.138], [-5.469, 3.076, 17.094], [-19.42, 0.211, 17.095], [-14.76, 3.118, 17.029], [-10.132, 0.238, 17.035], [-3.228, 1.486, 17.1], [-17.204, 4.36, 17.118], [-12.623, 1.43, 16.982], [-7.935, 4.346, 17.124], [-5.474, 0.03, 16.817], [-19.426, 2.892, 16.781], [-14.822, 0.004, 16.418], [-10.067, 2.869, 16.42], [-4.809, 1.515, 19.397], [-18.797, 4.386, 19.41], [-14.123, 1.502, 19.386], [-9.494, 4.382, 19.412], [-7.086, 0.03, 19.413], [-2.412, 2.904, 19.406], [-16.397, 0.025, 19.422], [-11.745, 2.878, 19.371], [-4.711, 4.427, 19.402], [-18.689, 1.57, 19.408], [-14.015, 4.411, 19.381], [-9.391, 1.536, 19.409], [-7.086, 2.983, 19.361], [-2.402, 0.121, 19.344], [-16.366, 2.985, 19.348], [-11.746, 0.11, 19.255], [-6.37, 4.367, 21.736], [-20.363, 1.498, 21.736], [-15.699, 4.367, 21.736], [-11.034, 1.498, 21.736], [-4.038, 0.064, 21.736], [-18.031, 2.933, 21.736], [-13.366, 0.064, 21.736], [-8.702, 2.933, 21.736], [-6.37, 1.498, 21.736], [-20.363, 4.367, 21.736], [-15.699, 1.498, 21.736], [-11.034, 4.367, 21.736], [-4.038, 2.933, 21.736], [-18.031, 0.064, 21.736], [-13.366, 2.933, 21.736], [-8.702, 0.064, 21.736], [-3.26, 4.367, 24.05], [-17.253, 1.498, 24.05], [-12.589, 4.367, 24.05], [-7.925, 1.498, 24.05], [-5.592, 2.933, 24.051], [-19.586, 0.064, 24.051], [-14.921, 2.933, 24.051], [-10.257, 0.064, 24.051], [-3.26, 1.498, 24.051], [-17.253, 4.367, 24.051], [-12.589, 1.498, 24.051], [-7.925, 4.367, 24.051], [-5.592, 0.064, 24.051], [-19.586, 2.933, 24.051], [-14.921, 0.064, 24.051], [-10.257, 2.933, 24.051]]}, "structure_relaxed_by_DFT": {"cell_angstrom": [[0.0, 5.737, 0.0], [-18.658, 0.0, 0.0], [0.0, 0.0, 29.551]], "elements": ["O", "O", "O", "O", "O", "O", "Ge", "Ge", "Ge", "Ge", "Ge", "Ge", "O", "O", "O", "O", "O", "O", "O", "O", "O", "O", "O", "O", "Ge", "Ge", "Ge", "Ge", "Ge", "Ge", "O", "O", "O", "O", "O", "O", "O", "O", "O", "O", "O", "O", "Ge", "Ge", "Ge", "Ge", "Ge", "Ge", "O", "O", "O", "O", "O", "O", "O", "O", "O", "O", "O", "O", "Ge", "Ge", "Ge", "Ge", "Ge", "Ge", "O", "O", "O", "O", "O", "O", "O", "O", "O", "O", "O", "O", "Ge", "Ge", "Ge", "Ge", "Ge", "Ge", "O", "O", "O", "O", "O", "O", "O", "O", "O", "O", "O", "O", "Ge", "Ge", "Ge", "Ge", "Ge", "Ge", "O", "O", "O", "O", "O", "O", "Pt", "Pt", "Pt", "Pt", "Pt", "Pt", "Pt", "Pt", "Pt", "Pt", "Pt", "Pt", "Sn", "Sn", "Sn", "Sn", "Pt", "Pt", "Pt", "Pt", "Pt", "Pt", "Pt", "Pt", "Pt", "Pt", "Pt", "Pt", "Sn", "Sn", "Sn", "Sn", "Pt", "Pt", "Pt", "Pt", "Pt", "Pt", "Pt", "Pt", "Pt", "Pt", "Pt", "Pt", "Sn", "Sn", "Sn", "Sn", "Pt", "Pt", "Pt", "Pt", "Pt", "Pt", "Pt", "Pt", "Pt", "Pt", "Pt", "Pt", "Sn", "Sn", "Sn", "Sn"], "positions_angstrom": [[-3.109, 5.736, 5.5], [-9.328, 5.736, 5.5], [-15.548, 5.736, 5.5], [-3.109, 2.868, 5.5], [-9.328, 2.868, 5.5], [-15.548, 2.868, 5.5], [-3.109, 1.434, 6.576], [-9.328, 1.434, 6.576], [-15.548, 1.434, 6.576], [-3.109, 4.302, 6.576], [-9.328, 4.302, 6.576], [-15.548, 4.302, 6.576], [-5.066, 1.434, 6.584], [-11.286, 1.434, 6.584], [-17.505, 1.434, 6.584], [-5.066, 4.302, 6.584], [-11.286, 4.302, 6.584], [-17.505, 4.302, 6.584], [-1.152, 1.434, 6.583], [-7.372, 1.434, 6.583], [-13.591, 1.434, 6.583], [-1.152, 4.302, 6.583], [-7.372, 4.302, 6.583], [-13.591, 4.302, 6.583], [-18.657, 5.737, 6.834], [-6.219, 5.737, 6.834], [-12.438, 5.737, 6.834], [-18.657, 2.868, 6.834], [-6.219, 2.868, 6.834], [-12.438, 2.868, 6.834], [-3.11, 5.737, 7.942], [-9.329, 5.737, 7.942], [-15.548, 5.737, 7.942], [-3.11, 2.868, 7.942], [-9.329, 2.868, 7.942], [-15.548, 2.868, 7.942], [0.0, 5.737, 8.642], [-6.219, 5.737, 8.642], [-12.438, 5.737, 8.642], [0.0, 2.868, 8.642], [-6.219, 2.868, 8.642], [-12.438, 2.868, 8.642], [0.0, 1.434, 9.844], [-6.219, 1.434, 9.844], [-12.438, 1.434, 9.844], [0.0, 4.303, 9.844], [-6.219, 4.303, 9.844], [-12.438, 4.303, 9.844], [-1.901, 1.434, 9.844], [-8.12, 1.434, 9.844], [-14.34, 1.434, 9.844], [-1.901, 4.303, 9.844], [-8.12, 4.303, 9.844], [-14.34, 4.303, 9.844], [-4.318, 1.434, 9.844], [-10.537, 1.434, 9.844], [-16.756, 1.434, 9.844], [-4.318, 4.303, 9.844], [-10.537, 4.303, 9.844], [-16.756, 4.303, 9.844], [-3.11, 0.0, 9.844], [-9.329, 0.0, 9.844], [-15.548, 0.0, 9.844], [-3.11, 2.869, 9.844], [-9.329, 2.869, 9.844], [-15.548, 2.869, 9.844], [-18.654, 5.734, 11.022], [-6.234, 5.744, 11.034], [-12.436, 5.744, 11.032], [-18.631, 2.874, 11.036], [-6.222, 2.865, 11.026], [-12.448, 2.864, 11.025], [-3.119, 5.688, 11.785], [-9.278, 5.774, 11.777], [-15.574, 5.772, 11.795], [-3.109, 2.818, 11.776], [-9.318, 2.889, 11.782], [-15.587, 2.901, 11.801], [-3.093, 1.35, 13.0], [-9.333, 1.478, 13.019], [-15.548, 1.493, 13.011], [-3.118, 4.213, 12.999], [-9.327, 4.358, 12.982], [-15.551, 4.356, 13.025], [-5.038, 1.338, 13.199], [-11.265, 1.484, 13.118], [-17.472, 1.51, 13.229], [-5.036, 4.31, 13.048], [-11.25, 4.277, 13.033], [-17.486, 4.327, 13.21], [-1.179, 1.441, 13.038], [-7.394, 1.451, 13.203], [-13.619, 1.474, 13.138], [-1.184, 4.205, 13.17], [-7.403, 4.375, 13.184], [-13.626, 4.296, 13.044], [-18.729, 5.765, 13.641], [-6.236, 5.747, 12.8], [-12.411, 5.716, 13.514], [-18.633, 2.876, 12.804], [-6.181, 2.906, 13.63], [-12.453, 2.873, 12.8], [-3.033, 5.603, 14.199], [-9.446, 5.8, 14.193], [-15.501, 5.823, 14.206], [-3.148, 2.731, 14.186], [-9.331, 2.953, 14.193], [-15.496, 2.954, 14.248], [-3.204, 5.037, 16.248], [-17.129, 1.92, 16.437], [-12.481, 4.902, 15.92], [-7.821, 1.954, 16.484], [-5.513, 3.276, 15.981], [-19.241, 0.324, 16.053], [-14.718, 3.211, 16.246], [-10.011, 0.337, 16.332], [-3.059, 2.215, 16.286], [-16.966, 4.744, 16.542], [-12.327, 1.959, 16.302], [-7.67, 4.782, 16.476], [-5.493, 0.568, 16.311], [-19.373, 3.384, 16.326], [-14.752, 0.458, 16.176], [-10.104, 3.33, 16.138], [-4.692, 1.972, 18.62], [-18.739, 4.865, 18.718], [-14.006, 1.978, 18.668], [-9.372, 4.807, 18.715], [-7.073, 0.567, 18.771], [-2.413, 3.489, 18.629], [-16.387, 0.576, 18.746], [-11.742, 3.504, 18.585], [-4.775, 4.811, 18.575], [-18.803, 1.95, 18.67], [-14.102, 4.835, 18.554], [-9.504, 1.941, 18.67], [-7.053, 3.371, 18.692], [-2.409, 0.558, 18.541], [-16.377, 3.357, 18.724], [-11.744, 0.487, 18.556], [-6.297, 4.832, 21.027], [-20.291, 1.963, 21.027], [-15.626, 4.832, 21.027], [-10.962, 1.963, 21.027], [-3.965, 0.529, 21.027], [-17.958, 3.398, 21.027], [-13.294, 0.529, 21.027], [-8.63, 3.398, 21.027], [-6.297, 1.963, 21.027], [-20.291, 4.832, 21.027], [-15.626, 1.963, 21.027], [-10.962, 4.832, 21.027], [-3.965, 3.398, 21.027], [-17.958, 0.529, 21.027], [-13.294, 3.398, 21.027], [-8.63, 0.529, 21.027], [-3.188, 4.832, 23.342], [-17.181, 1.963, 23.342], [-12.517, 4.832, 23.342], [-7.852, 1.963, 23.342], [-5.52, 3.398, 23.342], [-19.513, 0.529, 23.342], [-14.849, 3.398, 23.342], [-10.184, 0.529, 23.342], [-3.188, 1.963, 23.342], [-17.181, 4.832, 23.342], [-12.517, 1.963, 23.342], [-7.852, 4.832, 23.342], [-5.52, 0.529, 23.342], [-19.513, 3.398, 23.342], [-14.849, 0.529, 23.342], [-10.184, 3.398, 23.342]]}, "notes_on_the_results": {"warnings": ["The film lies on a thinner slab than the surface energy is for, and wasn't tried on a thicker one."]}, "run_times": ["search of a film's placings with PET-MAD (172 atoms): 151 s on 16 vCPUs (Intel Xeon).", "r²SCAN+rVV10 relaxation of a slab, 6 runs (64 to 172 atoms): 49 to 5,007 s each on 16 vCPUs (AMD EPYC).", "r²SCAN+rVV10 levels of a slab (172 atoms): 181 s on 16 vCPUs (AMD EPYC)."]}